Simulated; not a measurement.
{"formula": "La3Ir2Ge3", "space_group": "Cmcm", "property": "orbital make-up of the electronic states", "method": {"name": "r²SCAN, with Löwdin's projections of the states", "program": "our DFT code", "known_error": "In our tests on 61 crystals, our DFT code and VASP agreed within 0.05 eV on a centre and 1 point on a share nine times in ten, but another choice of orbitals often changes a share by 10 to 60% of itself, and typically moves a centre by 0.1 eV, or by 0.3 for an early metal's d and 0.7 for a metal's p."}, "notes": ["Our DFT code projects the states on free atoms' orbitals, made orthogonal by Löwdin's method, and our own script averages over energy, so counts and shares are approximate.", "A shell's centre is the mean energy of the middle 80% of its filled states, over all its element's atoms, and its marks are the means around their 10% and 90% points. Its count includes its share of the bonds, so a formally empty shell has one too.", "Energies are from the Fermi level, and states are counted down to −12 eV, or −17 for La 5d, Ge 4s and Ge 4p. A shell may have gaps between its marks, so its centre is a mean and needn't be a level. Weight in a distant band can pull a mark far out, and the centre too.", "Densities of states are of both spins, and are converged to about 5%, except beside narrow peaks and in dips. Those at the Fermi level are averaged over about 0.1 eV, so beside a steep edge they take in its tail.", "The rest of the states lies in shells that aren't named, such as most elements' outer s, or in no orbital, as between the atoms. Most metals' empty p shells aren't projected on, so their neighbours' counts and shares take in part of that weight.", "The d shell of La is wide enough to take in part of the neighbours' states, so its weight in the filled states and at the Fermi level can be too high.", "The f shell of La is empty in the free atom, so its count is mixed in from other states, and its weight in the filled states and at the Fermi level depends much on the projection.", "These states are calculated without spin–orbit coupling, which would split Ir 5d."], "values": {"filled_shells": {"La 5d": {"electrons_per_atom": 2.1, "centre_eV": -2.38, "lower_mark_eV": -7.2, "upper_mark_eV": -0.3}, "La 4f": {"electrons_per_atom": 0.2, "centre_eV": -1.71, "lower_mark_eV": -4.6, "upper_mark_eV": -0.2}, "Ir 5d": {"electrons_per_atom": 8.0, "centre_eV": -2.71, "lower_mark_eV": -4.4, "upper_mark_eV": -1.1}, "Ge 4s": {"electrons_per_atom": 1.4, "centre_eV": -8.66, "lower_mark_eV": -9.9, "upper_mark_eV": -4.8}, "Ge 4p": {"electrons_per_atom": 2.8, "centre_eV": -2.76, "lower_mark_eV": -5.0, "upper_mark_eV": -0.5}}, "states_at_the_fermi_level_per_eV_per_atom": 0.64, "mean_states_per_eV_per_atom_in_ranges_from_the_fermi_level": {"−1.5 to 0 eV": 0.69, "−0.3 to 0 eV": 0.69, "0 to 0.3 eV": 0.68, "0 to 1.5 eV": 0.61}, "shares_at_the_fermi_level_percent": {"La 5d": 34, "Ge 4p": 29, "Ir 5d": 21, "La 4f": 5, "Ge 4s": 2, "the rest": 9}, "states_at_the_fermi_level_per_eV_per_atom_of_its_element": {"La 5d": 0.59, "La 4f": 0.086, "Ir 5d": 0.54, "Ge 4s": 0.026, "Ge 4p": 0.49}}, "structure": {"cell": {"a": 4.328, "b": 11.377, "c": 14.993}, "sites": [["La", "4c", 0, 0.1486, 0.25], ["La", "8f", 0, 0.4252, 0.1059], ["Ir", "8f", 0, 0.2867, 0.606], ["Ge", "4c", 0, 0.8456, 0.25], ["Ge", "8f", 0, 0.1516, 0.0364]], "relaxed_in": "r²SCAN", "starting_structure": "a calculated one from the Alexandria database"}, "ground_state": {"method": "r²SCAN", "program": "our DFT code", "energy_above_hull_meV_per_atom": 37, "magnetic_order": "none"}, "notes_on_the_results": {"notes": ["Within 1.5 eV of the Fermi level the density of states, per eV and atom and averaged over about 0.1 eV, is highest (0.88) at +1.20 eV. Within 1.5 eV of the Fermi level it is lowest (0.40) at +1.40 eV."]}, "run_times": {"this_property": ["Our DFT code, r²SCAN single point with density of states (16 atoms, 243 k-points, 1,280-point k-mesh for the density of states): 57 s on 16 vCPUs (AMD EPYC)."]}}